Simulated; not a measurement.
{"formula": "RbTlCu2Br4", "space_group": "I222", "property": "band gap", "method": {"name": "HSE06, without phonons or spin–orbit coupling, but for the values that name the coupling", "program": "dft", "known_error": "In our tests on ten halides of Tl or Pb, HSE06 without spin–orbit coupling missed the measured gap by 0.3 eV on average, either way."}, "notes": ["The change that spin–orbit coupling makes to the gap is from HSE06 made self-consistent with it.", "In our tests on five halides of Tl or Pb, HSE06's gap with the coupling was 0.4 to 1.0 eV narrower than the measured one.", "Coordinates of k are in the reciprocal axes of the conventional cell.", "The remaining notes are on the crystal's structure and ground state.", "r²SCAN binds monovalent Cu in halides too weakly against divalent Cu and the metal, by 0.3 to 0.5 eV for each Cu atom in our tests against measurement. So it makes the real CuCl, CuBr and CuI unstable, and halides with less Cu too stable."], "values": {"band_gap_eV": 3.72, "gap_type": "indirect", "valence_top_at": "zone-boundary point k = (0, 1, 0)", "conduction_bottom_at": "Γ", "least_direct_gap_eV": 4.01, "least_direct_gap_at": "zone-boundary point k = (0, 1, 0)", "band_gap_with_spin_orbit_eV": 3.25, "gap_type_with_spin_orbit": "direct, or nearly so", "least_direct_gap_with_spin_orbit_eV": 3.25}, "structure": {"cell": {"a": 7.773, "b": 7.942, "c": 7.817}, "sites": [["Rb", "2a", 0, 0, 0], ["Tl", "2c", 0, 0, 0.5], ["Cu", "4j", 0, 0.5, 0.1675], ["Br", "8k", 0.2019, 0.3031, 0.7768]], "relaxed_in": "r²SCAN+rVV10", "starting_structure": "a calculated one from the Alexandria database"}, "ground_state": {"method": "r²SCAN+rVV10", "program": "dft", "energy_above_hull_meV_per_atom": 50, "band_gap_eV": 2.57, "band_gap_with_spin_orbit_eV": 2.23, "magnetic_order": "none"}, "run_times": {"this_property": ["HSE06 single point with band energies, 2 runs (8 atoms): 11 s (32 k-points, bands at 3 k-points) and 13 s (3×3×3 k-mesh, bands at 2 k-points) on 16 vCPUs.", "HSE06+SOC single point with band energies (8 atoms, 3×3×3 k-mesh, bands at 2 k-points): 2.6 min on 16 vCPUs (Intel Xeon).", "Together these used 48 vCPU-minutes."]}}